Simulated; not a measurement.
{"material": "Hf₂Au on Si(001)", "family": "metallic compounds on silicon and germanium", "design": {"semiconductor": "Si", "face": "(001)", "contact": "Hf2Au"}, "name": "Hf₂Au on Si(001)", "semiconductor": "Si", "semiconductor_face": "(001)", "contact": "Hf2Au", "contact_structure": "relaxed from COD 1510176", "contact_space_group": "I4/mmm", "spin": "none, so any magnetic order is left out", "terminating_element": null, "segregated_element": null, "method": "Periodic cells of alternating semiconductor and contact, each with two interfaces and its own orientation of the contact, which takes the strain. The learned potential PET-MAD chose each cell's endings and arrangement. Our DFT code then relaxed all but the semiconductor's middle in r²SCAN (PAW, 480 eV). A barrier joins r²SCAN's Fermi level to the bulk's HSE06 band edges through the electrostatic potential in that middle, with spin–orbit coupling in the valence edge. It and the interface energy are means of the cell's two interfaces. The interface energy is against the bulk semiconductor and the strained contact, whose strain energy is the learned potential's, at the chemical potentials given, which are in the middle of any range that is left free, and against the pure element for any added atoms. That with no reservoir has each cell at the potentials that favour it least, of those that the two crystals allow. A relaxation has settled once its forces are under 0.12 eV/Å and the next step promises under 0.03 eV, or once they are under 0.35 eV/Å and two steps have gained under 0.03 eV.", "check_against_measurements": {"summary": "This method failed its comparison with measurements on such contacts. Against published barriers of 12 compound contacts on Si and Ge, half of them sputtered nitrides and most with one reading, it was 0.30 eV off (root mean square). The difference between two contacts was 0.36 eV off, which is worse than the 0.26 eV of predicting none, and had the right sign in only 7 of 18 pairs that differ by 0.2 eV or more. Three of the nitrides, including the worst miss, had an amorphous layer at the interface, which the calculation lacks, but it fails without them too. SiGe and interface energies are unchecked. So these values are this method's, and aren't known to be a real contact's.", "properties": {}}, "notes": ["every interface is clean and at 0 K; the search lets the outer 3 to 4 Å of each crystal mix, which for a reactive metal can take up most or all of the contact, as that may be only 11 Å thick", "the search is short and can miss the lowest arrangement, and the barriers have no image lowering or band bending", "the k-mesh is shifted to leave out the zone's centre, so states at a band's very edge aren't sampled; a negative barrier means that the Fermi level lies in the band, and its size is rough", "VASP supplied the band edges' small steps from the k-mesh to the true extrema, and the spin–orbit shift"], "caution": "Some of these results are doubtful; see the notes after them.", "electron_barrier_eV": 0.39, "hole_barrier_eV": 0.72, "hse06_band_gap_eV": 1.12, "interface_energy_J_per_m2": 0.51, "interface_energy_with_no_reservoir_J_per_m2": 0.86, "values_are": "means over the cells", "cells_without_a_result": 0, "barrier_standard_error_eV": 0.11, "barrier_standard_error_is": "from the difference between a cell's two interfaces", "chemical_potentials_against_the_elements_eV": {"Si": 0.0, "Hf": -0.35, "Au": -0.69}, "cells": [{"contact_face": "(001)", "contact_strains_percent": [6.6, 6.6], "area_angstrom2": 59.2, "formula": "Au10Hf31Si70", "electron_barrier_eV": 0.3, "hole_barrier_eV": 0.82, "interface_energy_J_per_m2": 0.58, "rough_electron_barriers_at_the_semiconductors_upper_and_lower_faces_from_the_field_in_its_middle_eV": [0.52, 0.09], "depth_of_the_deepest_atom_whose_bonding_differs_from_the_bulks_angstrom": 4.0, "k_mesh": [4, 4, 1], "largest_force_eV_per_angstrom": 0.07, "relaxation_settled": true, "thickest_mixed_layer_angstrom": 2.2, "contact_atoms": 41, "contact_atoms_over_3.6_angstrom_from_the_semiconductors": 20, "structure_from_the_learned_potential": {"lattice_angstrom": [[7.693, 0.0, 0.0], [0.0, 7.693, 0.0], [-0.006, -0.029, 36.492]], "species": ["Hf", "Hf", "Hf", "Hf", "Hf", "Hf", "Hf", "Hf", "Hf", "Hf", "Si", "Si", "Si", "Si", "Si", "Si", "Si", "Si", "Si", "Hf", "Si", "Si", "Si", "Si", "Si", "Si", "Si", "Si", "Si", "Si", "Si", "Si", "Si", "Si", "Si", "Si", "Si", "Si", "Si", "Si", "Si", "Si", "Si", "Si", "Si", "Si", "Si", "Si", "Si", "Si", "Si", "Si", "Si", "Si", "Si", "Si", "Si", "Si", "Si", "Si", "Si", "Si", "Si", "Si", "Si", "Si", "Si", "Si", "Si", "Si", "Si", "Si", "Si", "Si", "Si", "Si", "Si", "Si", "Si", "Si", "Si", "Hf", "Hf", "Hf", "Hf", "Hf", "Hf", "Hf", "Hf", "Hf", "Hf", "Au", "Au", "Au", "Au", "Au", "Hf", "Hf", "Hf", "Hf", "Hf", "Hf", "Hf", "Hf", "Hf", "Hf", "Au", "Au", "Au", "Au", "Au"], "cartesian_positions_angstrom": [[3.081, 3.496, -13.295], [4.638, 0.374, -13.294], [6.181, 5.032, -13.282], [0.012, 1.937, -13.266], [1.537, 6.534, -13.282], [5.424, 2.674, -11.56], [2.295, 1.196, -11.563], [6.892, 7.296, -11.435], [0.832, 4.274, -11.432], [3.858, 5.782, -11.417], [4.51, 0.502, -10.453], [3.21, 3.359, -10.45], [6.222, 4.867, -10.457], [1.496, 6.703, -10.446], [0.016, 1.94, -10.34], [2.629, 5.251, -9.041], [5.83, 1.963, -8.925], [1.89, 1.892, -8.919], [5.074, 6.28, -9.03], [0.01, 5.771, -8.334], [5.755, 3.92, -7.572], [1.945, 7.626, -7.568], [5.783, 0.154, -7.434], [1.92, 3.703, -7.426], [3.884, 3.848, -6.115], [3.819, -0.001, -6.117], [-0.057, 3.859, -6.13], [0.064, -0.011, -6.129], [3.846, 5.77, -4.76], [3.846, 1.923, -4.76], [0.0, 5.77, -4.76], [0.0, 1.923, -4.76], [5.77, 1.923, -3.4], [5.77, 5.77, -3.4], [1.923, 1.923, -3.4], [1.923, 5.77, -3.4], [5.77, 3.846, -2.04], [5.77, 7.693, -2.04], [1.923, 3.846, -2.04], [1.923, 7.693, -2.04], [0.0, 0.0, -0.68], [0.0, 3.846, -0.68], [3.846, 0.0, -0.68], [3.846, 3.846, -0.68], [0.0, 1.923, 0.68], [0.0, 5.77, 0.68], [3.846, 1.923, 0.68], [3.846, 5.77, 0.68], [1.923, 5.77, 2.04], [1.923, 1.923, 2.04], [5.77, 5.77, 2.04], [5.77, 1.923, 2.04], [1.923, 7.693, 3.4], [1.923, 3.846, 3.4], [5.77, 7.693, 3.4], [5.77, 3.846, 3.4], [3.846, 3.846, 4.76], [3.846, 0.0, 4.76], [0.0, 3.846, 4.76], [0.0, 0.0, 4.76], [3.845, 5.769, 6.17], [3.843, 1.923, 6.057], [7.691, 5.769, 6.139], [7.691, 1.922, 6.132], [5.708, 1.976, 7.437], [1.978, 1.86, 7.441], [5.791, 5.839, 7.542], [1.897, 5.692, 7.544], [5.822, 3.869, 8.842], [1.867, 7.66, 8.849], [5.652, 0.124, 8.863], [2.032, 3.711, 8.867], [7.64, 0.651, 10.046], [0.039, 3.183, 10.05], [3.989, 3.871, 10.308], [3.703, 7.637, 10.312], [3.843, 5.751, 11.726], [5.262, 2.57, 11.906], [2.43, 1.237, 11.913], [6.876, 7.19, 11.928], [0.832, 4.317, 11.931], [7.696, 1.906, 12.657], [6.149, 4.938, 12.93], [1.55, 6.564, 12.946], [4.616, 0.327, 12.996], [3.082, 3.479, 12.999], [0.738, 4.18, 14.71], [6.956, 7.324, 14.71], [3.851, 5.751, 14.72], [5.414, 2.679, 14.732], [2.283, 1.133, 14.738], [7.693, 1.908, 16.453], [4.631, 0.361, 16.356], [1.534, 6.496, 16.359], [6.163, 5.012, 16.361], [3.067, 3.457, 16.356], [6.929, 7.287, 18.071], [3.852, 5.752, 18.065], [0.777, 4.216, 18.07], [5.38, 2.681, 18.062], [2.324, 1.129, 18.063], [7.698, 1.907, 19.866], [4.618, 0.375, 19.869], [1.547, 6.523, 19.869], [6.156, 4.984, 19.868], [3.085, 3.438, 19.869], [0.766, 4.209, 21.564], [5.403, 2.68, 21.588], [2.299, 1.137, 21.587], [6.936, 7.303, 21.564], [3.85, 5.754, 21.559]]}, "structure_relaxed_in_r2scan": {"lattice_angstrom": [[7.693, 0.0, 0.0], [0.0, 7.693, 0.0], [-0.011, -0.028, 36.769]], "species": ["Hf", "Hf", "Hf", "Hf", "Hf", "Hf", "Hf", "Hf", "Hf", "Hf", "Si", "Si", "Si", "Si", "Si", "Si", "Si", "Si", "Si", "Hf", "Si", "Si", "Si", "Si", "Si", "Si", "Si", "Si", "Si", "Si", "Si", "Si", "Si", "Si", "Si", "Si", "Si", "Si", "Si", "Si", "Si", "Si", "Si", "Si", "Si", "Si", "Si", "Si", "Si", "Si", "Si", "Si", "Si", "Si", "Si", "Si", "Si", "Si", "Si", "Si", "Si", "Si", "Si", "Si", "Si", "Si", "Si", "Si", "Si", "Si", "Si", "Si", "Si", "Si", "Si", "Si", "Si", "Si", "Si", "Si", "Si", "Hf", "Hf", "Hf", "Hf", "Hf", "Hf", "Hf", "Hf", "Hf", "Hf", "Au", "Au", "Au", "Au", "Au", "Hf", "Hf", "Hf", "Hf", "Hf", "Hf", "Hf", "Hf", "Hf", "Hf", "Au", "Au", "Au", "Au", "Au"], "cartesian_positions_angstrom": [[3.085, 3.501, -13.376], [4.634, 0.374, -13.375], [6.17, 5.031, -13.353], [0.013, 1.937, -13.339], [1.547, 6.536, -13.352], [5.421, 2.667, -11.596], [2.296, 1.205, -11.593], [6.879, 7.301, -11.51], [0.842, 4.267, -11.509], [3.859, 5.785, -11.433], [4.512, 0.492, -10.458], [3.205, 3.378, -10.462], [6.244, 4.886, -10.531], [1.474, 6.68, -10.524], [0.013, 1.94, -10.366], [2.647, 5.306, -9.058], [5.852, 1.986, -8.907], [1.867, 1.863, -8.907], [5.06, 6.231, -9.051], [0.01, 5.771, -8.354], [5.72, 3.944, -7.548], [1.974, 7.599, -7.546], [5.755, 0.135, -7.491], [1.947, 3.715, -7.492], [3.863, 3.842, -6.104], [3.834, 0.005, -6.106], [-0.065, 3.853, -6.144], [0.07, -0.008, -6.141], [3.846, 5.77, -4.76], [3.846, 1.923, -4.76], [0.0, 5.77, -4.76], [0.0, 1.923, -4.76], [5.77, 1.923, -3.4], [5.77, 5.77, -3.4], [1.923, 1.923, -3.4], [1.923, 5.77, -3.4], [5.77, 3.846, -2.04], [5.77, 7.693, -2.04], [1.923, 3.846, -2.04], [1.923, 7.693, -2.04], [0.0, 0.0, -0.68], [0.0, 3.846, -0.68], [3.846, 0.0, -0.68], [3.846, 3.846, -0.68], [0.0, 1.923, 0.68], [0.0, 5.77, 0.68], [3.846, 1.923, 0.68], [3.846, 5.77, 0.68], [1.923, 5.77, 2.04], [1.923, 1.923, 2.04], [5.77, 5.77, 2.04], [5.77, 1.923, 2.04], [1.923, 7.693, 3.4], [1.923, 3.846, 3.4], [5.77, 7.693, 3.4], [5.77, 3.846, 3.4], [3.846, 3.846, 4.76], [3.846, 0.0, 4.76], [0.0, 3.846, 4.76], [0.0, 0.0, 4.76], [3.846, 5.769, 6.168], [3.845, 1.923, 6.056], [7.693, 5.769, 6.128], [7.692, 1.923, 6.131], [5.713, 1.973, 7.434], [1.978, 1.869, 7.434], [5.798, 5.842, 7.531], [1.895, 5.692, 7.532], [5.816, 3.875, 8.836], [1.875, 7.659, 8.835], [5.69, 0.121, 8.873], [1.999, 3.719, 8.876], [7.676, 0.65, 10.072], [0.013, 3.185, 10.075], [3.969, 3.869, 10.277], [3.723, 7.651, 10.277], [3.842, 5.76, 11.69], [5.251, 2.557, 11.89], [2.442, 1.261, 11.898], [6.844, 7.214, 11.962], [0.856, 4.303, 11.966], [7.694, 1.912, 12.592], [6.159, 4.951, 12.894], [1.535, 6.564, 12.904], [4.613, 0.326, 13.004], [3.084, 3.494, 13.005], [0.736, 4.176, 14.732], [6.957, 7.338, 14.732], [3.85, 5.756, 14.748], [5.42, 2.689, 14.735], [2.276, 1.133, 14.739], [7.693, 1.911, 16.448], [4.614, 0.388, 16.382], [1.536, 6.525, 16.389], [6.16, 4.986, 16.391], [3.083, 3.434, 16.381], [6.926, 7.294, 18.116], [3.848, 5.756, 18.109], [0.771, 4.218, 18.116], [5.383, 2.683, 18.131], [2.313, 1.136, 18.13], [7.695, 1.909, 20.008], [4.617, 0.373, 19.992], [1.54, 6.516, 20.0], [6.156, 4.995, 20.0], [3.079, 3.446, 19.993], [0.772, 4.219, 21.747], [5.407, 2.682, 21.727], [2.29, 1.135, 21.728], [6.925, 7.293, 21.747], [3.848, 5.756, 21.751]]}}, {"contact_face": "(001)", "contact_strains_percent": [-5.8, -5.8], "area_angstrom2": 74.0, "formula": "Au17Hf39Si78", "electron_barrier_eV": 0.49, "hole_barrier_eV": 0.63, "interface_energy_J_per_m2": 0.44, "depth_of_the_deepest_atom_whose_bonding_differs_from_the_bulks_angstrom": 4.1, "k_mesh": [4, 4, 1], "largest_force_eV_per_angstrom": 0.09, "relaxation_settled": true, "thickest_mixed_layer_angstrom": 3.5, "contact_atoms": 56, "contact_atoms_over_3.6_angstrom_from_the_semiconductors": 24, "structure_from_the_learned_potential": {"lattice_angstrom": [[3.846, 7.693, 0.0], [-7.693, 3.846, 0.0], [-0.58, -1.724, 34.967]], "species": ["Au", "Au", "Au", "Au", "Au", "Au", "Au", "Au", "Si", "Hf", "Hf", "Hf", "Hf", "Hf", "Hf", "Hf", "Si", "Si", "Si", "Si", "Si", "Si", "Si", "Hf", "Hf", "Si", "Si", "Si", "Si", "Si", "Si", "Si", "Si", "Si", "Si", "Si", "Si", "Si", "Si", "Si", "Si", "Si", "Si", "Si", "Si", "Si", "Si", "Si", "Si", "Si", "Si", "Si", "Si", "Si", "Si", "Si", "Si", "Si", "Si", "Si", "Si", "Si", "Si", "Si", "Si", "Si", "Si", "Si", "Si", "Si", "Si", "Si", "Si", "Si", "Si", "Si", "Si", "Si", "Si", "Si", "Si", "Si", "Si", "Si", "Si", "Si", "Si", "Si", "Si", "Si", "Si", "Au", "Si", "Si", "Hf", "Hf", "Hf", "Hf", "Hf", "Hf", "Si", "Si", "Hf", "Hf", "Hf", "Hf", "Hf", "Hf", "Hf", "Hf", "Au", "Au", "Au", "Au", "Au", "Au", "Au", "Au", "Hf", "Hf", "Hf", "Hf", "Hf", "Hf", "Hf", "Hf", "Hf", "Hf", "Hf", "Hf", "Hf", "Hf", "Hf", "Hf"], "cartesian_positions_angstrom": [[1.661, 9.108, -14.176], [-4.22, 7.067, -14.165], [-1.396, 8.029, -14.147], [2.612, 6.094, -14.069], [-0.381, 5.066, -14.016], [0.624, 2.303, -13.957], [-3.268, 4.293, -13.777], [-2.242, 11.053, -13.759], [0.612, 7.077, -12.928], [-3.278, 8.812, -12.198], [-1.328, 3.25, -11.962], [-0.173, 9.592, -12.037], [-5.129, 5.639, -11.915], [3.032, 7.979, -11.795], [-1.757, 6.227, -11.552], [1.441, 4.861, -11.429], [-6.037, 3.344, -11.002], [0.54, 7.266, -10.579], [0.395, 2.29, -10.306], [-3.842, 7.173, -10.097], [-4.113, 9.852, -9.917], [-0.645, 4.466, -9.698], [-2.386, 1.574, -9.709], [-3.587, 4.073, -9.7], [-1.537, 8.865, -9.515], [-5.568, 5.819, -8.834], [1.594, 5.616, -8.746], [-2.021, 6.214, -8.718], [-5.686, 3.509, -7.726], [1.828, 7.747, -7.693], [-1.925, 4.064, -7.534], [-5.767, 7.637, -7.354], [-1.946, 7.986, -7.154], [0.08, 7.715, -6.084], [-3.891, 3.837, -6.163], [-3.897, 7.692, -6.001], [-7.68, 3.835, -6.305], [-0.049, 3.837, -6.105], [0.0, 9.616, -4.76], [-3.846, 5.77, -4.76], [-3.846, 9.616, -4.76], [0.0, 1.923, -4.76], [0.0, 5.77, -4.76], [1.923, 5.77, -3.4], [-1.923, 1.923, -3.4], [-1.923, 5.77, -3.4], [-1.923, 9.616, -3.4], [-5.77, 5.77, -3.4], [1.923, 7.693, -2.04], [-1.923, 3.846, -2.04], [-1.923, 7.693, -2.04], [-5.77, 3.846, -2.04], [-5.77, 7.693, -2.04], [-3.846, 7.693, -0.68], [-7.693, 3.846, -0.68], [0.0, 3.846, -0.68], [0.0, 7.693, -0.68], [-3.846, 3.846, -0.68], [-3.846, 9.616, 0.68], [0.0, 1.923, 0.68], [0.0, 5.77, 0.68], [0.0, 9.616, 0.68], [-3.846, 5.77, 0.68], [-1.923, 5.77, 2.04], [-1.923, 9.616, 2.04], [-5.77, 5.77, 2.04], [1.923, 5.77, 2.04], [-1.923, 1.923, 2.04], [-1.923, 7.693, 3.4], [-5.77, 3.846, 3.4], [-5.77, 7.693, 3.4], [1.923, 7.693, 3.4], [-1.923, 3.846, 3.4], [0.0, 3.846, 4.76], [0.0, 7.693, 4.76], [-3.846, 3.846, 4.76], [-3.846, 7.693, 4.76], [-3.846, 11.539, 4.76], [-0.016, 5.712, 6.246], [-0.004, 9.65, 6.114], [-3.788, 5.775, 6.089], [-3.908, 9.572, 6.21], [-0.014, 1.931, 6.028], [-5.774, 2.215, 7.502], [-5.778, 6.369, 7.158], [-1.886, 1.972, 7.437], [-1.986, 5.56, 7.649], [1.902, 5.138, 7.648], [-5.342, 4.5, 8.383], [1.879, 7.516, 8.328], [-0.494, 8.523, 8.875], [-2.818, 7.574, 8.896], [-1.089, 3.602, 9.091], [0.138, 0.55, 9.524], [1.473, 2.884, 9.889], [-0.04, 6.0, 9.898], [-5.557, 2.911, 10.376], [-3.171, 4.787, 10.258], [2.961, 5.98, 10.326], [-2.24, 1.536, 10.373], [-3.831, 7.319, 11.1], [-0.855, 8.244, 11.281], [-0.904, 3.559, 12.161], [0.045, 0.607, 12.32], [1.857, 4.395, 12.607], [-4.869, 5.391, 12.637], [-1.902, 6.251, 12.689], [1.114, 7.223, 12.666], [-3.728, 2.617, 12.741], [-2.896, 9.219, 12.785], [-5.77, 3.496, 14.648], [-0.882, 8.248, 14.658], [-1.823, 1.548, 14.569], [2.915, 6.352, 14.712], [-3.84, 7.277, 14.703], [-2.828, 4.434, 14.711], [0.017, 5.345, 14.641], [0.922, 2.494, 14.574], [-3.816, 2.482, 16.69], [0.996, 7.313, 16.711], [0.03, 0.574, 16.708], [-2.835, 9.223, 16.706], [-1.88, 6.355, 16.74], [-0.93, 3.45, 16.689], [1.95, 4.415, 16.691], [-4.789, 5.374, 16.709], [-5.742, 3.417, 18.882], [-0.946, 8.322, 18.947], [-1.898, 1.552, 18.879], [2.979, 6.341, 18.905], [-3.805, 7.337, 18.882], [-2.877, 4.37, 18.88], [0.047, 5.372, 18.839], [0.984, 2.47, 18.88]]}, "structure_relaxed_in_r2scan": {"lattice_angstrom": [[3.846, 7.693, 0.0], [-7.693, 3.846, 0.0], [-0.599, -1.798, 35.062]], "species": ["Au", "Au", "Au", "Au", "Au", "Au", "Au", "Au", "Si", "Hf", "Hf", "Hf", "Hf", "Hf", "Hf", "Hf", "Si", "Si", "Si", "Si", "Si", "Si", "Si", "Hf", "Hf", "Si", "Si", "Si", "Si", "Si", "Si", "Si", "Si", "Si", "Si", "Si", "Si", "Si", "Si", "Si", "Si", "Si", "Si", "Si", "Si", "Si", "Si", "Si", "Si", "Si", "Si", "Si", "Si", "Si", "Si", "Si", "Si", "Si", "Si", "Si", "Si", "Si", "Si", "Si", "Si", "Si", "Si", "Si", "Si", "Si", "Si", "Si", "Si", "Si", "Si", "Si", "Si", "Si", "Si", "Si", "Si", "Si", "Si", "Si", "Si", "Si", "Si", "Si", "Si", "Si", "Si", "Au", "Si", "Si", "Hf", "Hf", "Hf", "Hf", "Hf", "Hf", "Si", "Si", "Hf", "Hf", "Hf", "Hf", "Hf", "Hf", "Hf", "Hf", "Au", "Au", "Au", "Au", "Au", "Au", "Au", "Au", "Hf", "Hf", "Hf", "Hf", "Hf", "Hf", "Hf", "Hf", "Hf", "Hf", "Hf", "Hf", "Hf", "Hf", "Hf", "Hf"], "cartesian_positions_angstrom": [[1.677, 9.151, -14.19], [-4.207, 7.023, -14.201], [-1.409, 8.045, -14.183], [2.643, 6.083, -14.092], [-0.41, 5.052, -14.049], [0.638, 2.27, -13.949], [-3.283, 4.288, -13.724], [-2.21, 11.065, -13.709], [0.605, 7.081, -12.943], [-3.296, 8.788, -12.203], [-1.336, 3.241, -11.96], [-0.184, 9.561, -12.042], [-5.112, 5.654, -11.892], [3.01, 7.937, -11.825], [-1.762, 6.206, -11.605], [1.418, 4.9, -11.45], [-6.048, 3.343, -10.982], [0.494, 7.268, -10.588], [0.377, 2.228, -10.336], [-3.825, 7.169, -10.097], [-4.141, 9.848, -9.918], [-0.667, 4.476, -9.726], [-2.397, 1.579, -9.723], [-3.595, 4.033, -9.664], [-1.611, 8.843, -9.473], [-5.592, 5.81, -8.854], [1.508, 5.601, -8.783], [-2.015, 6.197, -8.756], [-5.694, 3.522, -7.711], [1.85, 7.725, -7.732], [-1.914, 4.075, -7.507], [-5.764, 7.641, -7.383], [-1.901, 7.899, -7.108], [0.134, 7.71, -6.074], [-3.878, 3.841, -6.167], [-3.896, 7.691, -6.012], [-7.674, 3.847, -6.298], [-0.026, 3.836, -6.101], [0.0, 9.616, -4.76], [-3.846, 5.77, -4.76], [-3.846, 9.616, -4.76], [0.0, 1.923, -4.76], [0.0, 5.77, -4.76], [1.923, 5.77, -3.4], [-1.923, 1.923, -3.4], [-1.923, 5.77, -3.4], [-1.923, 9.616, -3.4], [-5.77, 5.77, -3.4], [1.923, 7.693, -2.04], [-1.923, 3.846, -2.04], [-1.923, 7.693, -2.04], [-5.77, 3.846, -2.04], [-5.77, 7.693, -2.04], [-3.846, 7.693, -0.68], [-7.693, 3.846, -0.68], [0.0, 3.846, -0.68], [0.0, 7.693, -0.68], [-3.846, 3.846, -0.68], [-3.846, 9.616, 0.68], [0.0, 1.923, 0.68], [0.0, 5.77, 0.68], [0.0, 9.616, 0.68], [-3.846, 5.77, 0.68], [-1.923, 5.77, 2.04], [-1.923, 9.616, 2.04], [-5.77, 5.77, 2.04], [1.923, 5.77, 2.04], [-1.923, 1.923, 2.04], [-1.923, 7.693, 3.4], [-5.77, 3.846, 3.4], [-5.77, 7.693, 3.4], [1.923, 7.693, 3.4], [-1.923, 3.846, 3.4], [0.0, 3.846, 4.76], [0.0, 7.693, 4.76], [-3.846, 3.846, 4.76], [-3.846, 7.693, 4.76], [-3.846, 11.539, 4.76], [-0.068, 5.731, 6.247], [0.009, 9.685, 6.148], [-3.768, 5.783, 6.062], [-3.863, 9.607, 6.194], [-0.028, 1.911, 6.046], [-5.746, 2.29, 7.572], [-5.759, 6.253, 7.15], [-1.869, 1.995, 7.493], [-2.05, 5.718, 7.72], [1.905, 5.288, 7.594], [-5.193, 4.594, 8.631], [1.563, 7.539, 8.302], [-0.638, 8.343, 8.913], [-3.063, 7.883, 8.743], [-0.741, 3.25, 9.274], [0.436, 1.139, 10.33], [1.892, 3.32, 9.636], [-0.023, 5.792, 10.026], [-5.536, 2.77, 10.397], [-2.953, 4.565, 10.271], [2.987, 6.215, 10.294], [-2.319, 1.32, 10.451], [-3.601, 7.318, 11.096], [-0.924, 8.111, 11.324], [-0.698, 3.258, 12.118], [-0.098, 0.289, 12.719], [1.983, 4.44, 12.496], [-5.097, 5.365, 12.361], [-1.931, 6.023, 12.73], [0.968, 7.153, 12.785], [-3.694, 2.63, 12.731], [-2.802, 9.091, 12.942], [-5.71, 3.478, 14.67], [-0.877, 8.163, 14.781], [-1.872, 1.507, 14.669], [2.881, 6.212, 14.873], [-3.92, 7.092, 14.64], [-2.865, 4.331, 14.86], [0.0, 5.153, 14.604], [0.928, 2.406, 14.564], [-3.842, 2.393, 16.799], [0.976, 7.208, 16.788], [0.03, 0.503, 16.784], [-2.862, 9.119, 16.783], [-1.891, 6.262, 16.786], [-0.92, 3.365, 16.741], [1.92, 4.296, 16.756], [-4.806, 5.303, 16.785], [-5.776, 3.326, 18.967], [-0.962, 8.245, 19.02], [-1.9, 1.46, 18.929], [2.956, 6.256, 18.984], [-3.822, 7.245, 18.943], [-2.893, 4.281, 18.958], [0.023, 5.293, 18.938], [0.97, 2.383, 18.999]]}}], "notes_on_the_results": {"notes": ["at electron barriers under 0.11 eV the Fermi level is inside r²SCAN's own conduction band, whose electrons may hold the barrier up", "in all of its cells the two crystals have mixed, so the interface isn't abrupt: the barrier there is that of the mixed layer found, and not of the contact's own crystal and face, and the interface energy includes the heat of that reaction, as far as this thin cell and short search let it go", "the search could add or remove atoms at the chemical potentials given, as if from a reservoir, and the interface energy includes what that gained; had the two crystals been their only source, with pure elements left over, the same cells would give 0.86 J/m², or less if those elements reacted in turn"]}, "run_times": ["structure search with the learned potential PET-MAD, 2 runs (111 to 134 atoms): 742 to 935 s each on 16 vCPUs (AMD EPYC).", "r²SCAN relaxation in our DFT code, 2 runs (111 to 134 atoms): 124 to 290 s each on 16 vCPUs (AMD EPYC, Intel Xeon).", "r²SCAN single point in our DFT code (111 atoms): 837 s on 16 vCPUs (AMD EPYC).", "r²SCAN single point in our DFT code (134 atoms): 315 s on 16 vCPUs (Intel Xeon)."]}